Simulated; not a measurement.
{"material": "P6/mmm ZrB₂(10-11) on P6₃/mmc Ti(0001)", "family": "joints between two conductors", "design": {"substrate": "Ti", "film": "ZrB2", "fit": 1}, "method": "One abrupt interface between two stoichiometric slabs in vacuum, at 0 K, with the film strained to the substrate. Indices are on the axes of each space group's standard setting. Each crystal was relaxed beforehand in r²SCAN+rVV10 in VASP. The learned potential PET-MAD ranked its faces and endings, and with D3 chose the arrangement, and but for magnetic metals and some other magnets set the film's thinning and inner displacements and each slab's far face, which DFT holds as they are. r²SCAN+rVV10 in our DFT code (PAW, 480 eV, dipole correction) relaxed up to 6 Å on each side of the interface, and the same atoms of each slab alone, for up to three pairs of endings. The values are those of the pair with the highest work of separation less the cost of its two cuts, which is the potential's less what the bare slabs gain in DFT.", "check_against_measurements": {"summary": "The works were compared with published values for 30 pairs. The 6 pairs of solid elements, whose values rest on estimated surface energies, were 0.27 J/m² off (root mean square), but the 24 of a metal on a carbide, nitride or boride, mostly measured as liquid drops and then raised by 28% (the median by which the solid metals' calculated surface energies exceed their liquids' measured surface tensions), were 1.3 J/m² too high on average, and their differences hardly beat predicting none (1.15 against 1.26 J/m²). The work functions of 41 faces, nearly all of elements, were 0.31 eV off, and 0.11 eV too low on average. Works between other compounds, and the distance, are unchecked. About a fifth of the library was added after this comparison: most of its magnets, ordered alloys and semimetals, every crystal of over 24 atoms, and those with Pr, Nd or a noble gas.", "properties": {"work of separation": {"bar": "missed, with an error in a change of 1.18 J/m², against a bar of 0.45 and 1.44 for predicting no change", "least_change_taken_as_resolved": "1.45 J/m²"}, "contact potential": {"bar": "missed, with an error in a change of 0.41 eV, against a bar of 0.30 and 0.82 for predicting no change", "least_change_taken_as_resolved": "0.45 eV"}}}, "warnings": ["Nothing tests how far the two crystals would react in time, or whether this interface could be grown. Other faces, endings or oxygen contents can give very different values."], "caution": "Some of these results are doubtful; see the notes after them.", "substrate": {"formula": "Ti", "space_group": "P6_3/mmc", "lattice_lengths_A": [2.93, 2.93, 4.638], "face": "(0001)", "cells_in_the_ending": 1, "outer_planes_before_relaxing": "Ti, Ti at 2.3 Å", "bare_work_function_eV": 4.68}, "film": {"formula": "ZrB2", "space_group": "P6/mmm", "lattice_lengths_A": [3.165, 3.165, 3.547], "face": "(10-11)", "cells_in_the_ending": 1, "outer_planes_before_relaxing": "B, Zr at 0.4 Å, B at 0.7 Å, B at 2.2 Å", "on_the_relaxed_bare_face": "each element's outermost atom lies at a depth of 0.0 Å for B and 0.2 Å for Zr", "note": "The lattice lengths are the unstrained crystal's, and the bare levels the strained film's.", "bare_work_function_eV": 4.06}, "fit": "5 cells of ZrB₂(10-11) on 9 of Ti(0001), with [4-51-3] along [11-20], in 66.9 Å² and 135 atoms; the film is strained by −1.9% and −3.8% in the plane and +0.6% along its normal", "values": {"work_of_separation_J_per_m2": 4.56, "shortest_distance_across_A": 2.3, "contact_potential_eV": -0.63}, "standard_errors": {}, "definitions": {"work_of_separation_J_per_m2": "The energy to part the interface into two relaxed slabs, with the film still strained.", "shortest_distance_across_A": "The shortest distance between an atom of the substrate and one of the film.", "contact_potential_eV": "The film's work function less the substrate's, on the bare faces that join."}, "search": ["the learned potential PET-MAD, with D3's dispersion, relaxed 32 placings, and has a work of separation of 5.15 J/m² for this one", "Ti ends, before relaxing and in one cell of its face, in Ti, Ti at 2.3 Å", "ZrB₂ ends, before relaxing and in one cell of its face, in B, Zr at 0.4 Å, B at 0.7 Å, B at 2.2 Å"], "other_endings": [], "bonding": "shortest distance across 2.30 Å (B–Ti, the film's atom first); contacts within 1.17 times their covalent radii and 0.7 Å of both atoms' shortest: B–Ti 28.4 per nm² at 2.30–2.61 Å, Zr–Ti 14.9 per nm² at 2.94–3.12 Å", "structure": {"cell_A": [[8.79, 0.0, 0.0], [-4.395, 7.612, 0.0], [0.0, 0.0, 35.84]], "symbols": "Ti Ti Ti Ti Ti Ti Ti Ti Ti Ti Ti Ti Ti Ti Ti Ti Ti Ti Ti Ti Ti Ti Ti Ti Ti Ti Ti Ti Ti Ti Ti Ti Ti Ti Ti Ti Ti Ti Ti Ti Ti Ti Ti Ti Ti B Zr B B Zr B B Zr B B Zr B B Zr B B Zr B B Zr B B Zr B B Zr B B Zr B B Zr B B Zr B B Zr B B Zr B B Zr B B Zr B B Zr B B Zr B B Zr B B Zr B B Zr B B Zr B B Zr B B Zr B B Zr B B Zr B B Zr B B Zr B B Zr B B Zr B", "substrate_atoms": 45, "positions_from_the_learned_potential_A": [[1.46, 0.85, 6.66], [0.0, 1.69, 8.83], [1.46, 0.85, 11.19], [-0.22, 1.81, 13.37], [1.06, 1.25, 15.51], [-0.01, 3.38, 6.66], [-1.46, 4.23, 8.83], [-0.0, 3.38, 11.19], [-1.33, 4.38, 13.54], [0.48, 3.85, 16.07], [-1.47, 5.92, 6.66], [-2.93, 6.77, 8.83], [-1.46, 5.92, 11.19], [-2.92, 6.77, 13.54], [-2.22, 5.32, 16.11], [4.39, 0.85, 6.66], [2.93, 1.69, 8.83], [4.39, 0.85, 11.19], [2.97, 1.66, 13.52], [-0.98, 7.51, 15.56], [2.92, 3.38, 6.66], [1.46, 4.23, 8.83], [2.93, 3.38, 11.19], [1.62, 4.05, 13.45], [3.35, 2.59, 16.07], [1.46, 5.92, 6.66], [0.0, 6.77, 8.83], [1.46, 5.92, 11.19], [0.07, 6.68, 13.34], [1.72, 5.85, 15.51], [7.32, 0.85, 6.66], [5.86, 1.69, 8.83], [7.32, 0.85, 11.19], [5.7, 1.63, 13.4], [5.88, 0.76, 16.07], [5.85, 3.38, 6.66], [4.39, 4.23, 8.83], [5.86, 3.38, 11.19], [4.51, 4.39, 14.01], [6.92, 2.83, 15.54], [4.39, 5.92, 6.66], [2.93, 6.77, 8.83], [4.39, 5.92, 11.19], [3.05, 6.86, 13.47], [4.13, 6.69, 16.1], [5.06, 5.54, 29.18], [0.28, 0.3, 28.94], [3.44, 5.78, 28.68], [2.88, 4.8, 27.14], [5.16, 5.71, 26.75], [0.41, 0.53, 26.44], [4.26, 7.19, 24.96], [3.02, 5.05, 24.6], [5.31, 5.97, 24.24], [4.76, 5.02, 22.78], [4.41, 7.46, 22.43], [3.17, 5.32, 22.07], [-2.64, 7.43, 20.62], [4.92, 5.29, 20.28], [0.17, 0.12, 19.9], [4.01, 6.76, 18.47], [1.9, 0.07, 18.09], [5.08, 5.56, 17.85], [2.43, 7.06, 29.18], [6.43, 1.82, 28.94], [0.81, 7.31, 28.68], [0.24, 6.33, 27.14], [2.52, 7.23, 26.75], [6.56, 2.05, 26.44], [6.02, 1.1, 24.96], [0.38, 6.57, 24.6], [2.67, 7.5, 24.24], [2.12, 6.54, 22.78], [6.17, 1.37, 22.42], [0.54, 6.84, 22.07], [7.91, 1.34, 20.61], [2.28, 6.81, 20.25], [6.33, 1.63, 19.89], [5.77, 0.67, 18.42], [-0.73, 1.56, 18.06], [2.44, 7.04, 17.71], [4.18, 0.97, 29.18], [3.79, 3.35, 28.94], [2.57, 1.22, 28.68], [2.0, 0.24, 27.14], [4.28, 1.14, 26.75], [3.92, 3.57, 26.44], [3.38, 2.63, 24.96], [2.14, 0.48, 24.6], [4.43, 1.41, 24.24], [3.88, 0.45, 22.78], [3.53, 2.89, 22.42], [2.3, 0.76, 22.07], [5.27, 2.86, 20.61], [4.04, 0.73, 20.24], [3.69, 3.16, 19.9], [3.14, 2.22, 18.41], [5.42, 3.1, 18.09], [4.19, 0.99, 17.69], [-1.09, 4.02, 29.18], [-1.48, 6.39, 28.94], [6.08, 4.26, 28.68], [5.51, 3.28, 27.14], [-1.0, 4.19, 26.75], [-1.35, 6.62, 26.44], [-1.9, 5.67, 24.96], [5.66, 3.53, 24.6], [-0.84, 4.45, 24.24], [-1.39, 3.5, 22.78], [-1.74, 5.93, 22.43], [5.81, 3.8, 22.07], [-0.0, 5.9, 20.62], [-1.23, 3.76, 20.25], [-1.59, 6.2, 19.91], [-2.15, 5.24, 18.48], [0.12, 6.15, 18.07], [-1.12, 4.01, 17.73], [1.55, 2.49, 29.18], [1.16, 4.87, 28.94], [-0.07, 2.74, 28.68], [-0.64, 1.76, 27.14], [1.64, 2.66, 26.75], [1.29, 5.09, 26.44], [0.74, 4.15, 24.96], [-0.5, 2.01, 24.6], [1.79, 2.93, 24.24], [1.24, 1.97, 22.78], [0.89, 4.41, 22.42], [-0.34, 2.28, 22.06], [2.63, 4.38, 20.61], [1.4, 2.25, 20.24], [1.04, 4.68, 19.89], [0.49, 3.72, 18.43], [2.77, 4.63, 18.09], [1.55, 2.51, 17.68]], "relaxed_positions_A": [[1.46, 0.85, 6.66], [0.0, 1.69, 8.83], [1.46, 0.85, 11.19], [-0.23, 1.8, 13.35], [1.04, 1.23, 15.56], [-0.01, 3.38, 6.66], [-1.46, 4.23, 8.83], [0.0, 3.38, 11.19], [-1.37, 4.35, 13.5], [0.46, 3.83, 16.07], [-1.47, 5.92, 6.66], [-2.93, 6.77, 8.83], [-1.46, 5.92, 11.19], [-2.92, 6.79, 13.52], [-2.26, 5.29, 16.12], [4.39, 0.85, 6.66], [2.93, 1.69, 8.83], [4.39, 0.85, 11.19], [2.93, 1.67, 13.53], [-1.0, 7.5, 15.6], [2.92, 3.38, 6.66], [1.46, 4.23, 8.83], [2.93, 3.38, 11.19], [1.57, 4.06, 13.42], [3.36, 2.63, 16.06], [1.46, 5.92, 6.66], [0.0, 6.77, 8.83], [1.46, 5.92, 11.19], [0.03, 6.68, 13.31], [1.69, 5.83, 15.54], [7.32, 0.85, 6.66], [5.86, 1.69, 8.83], [7.32, 0.85, 11.19], [5.72, 1.62, 13.37], [5.87, 0.75, 16.08], [5.85, 3.38, 6.66], [4.39, 4.23, 8.83], [5.86, 3.38, 11.19], [4.45, 4.38, 13.81], [6.9, 2.82, 15.55], [4.39, 5.92, 6.66], [2.93, 6.77, 8.83], [4.39, 5.92, 11.19], [3.03, 6.88, 13.45], [4.08, 6.66, 16.12], [5.07, 5.57, 29.25], [0.28, 0.33, 29.01], [3.45, 5.81, 28.75], [2.88, 4.83, 27.2], [5.16, 5.74, 26.82], [0.41, 0.56, 26.5], [4.26, 7.22, 25.02], [3.03, 5.08, 24.67], [5.32, 6.0, 24.31], [4.77, 5.05, 22.85], [4.41, 7.48, 22.48], [3.17, 5.34, 22.13], [-2.64, 7.44, 20.66], [4.91, 5.29, 20.32], [0.16, 0.12, 19.94], [3.99, 6.75, 18.5], [1.89, 0.06, 18.12], [5.06, 5.55, 17.88], [2.43, 7.09, 29.25], [6.44, 1.85, 29.01], [0.81, 7.34, 28.75], [0.25, 6.36, 27.2], [2.53, 7.26, 26.82], [6.57, 2.08, 26.5], [6.02, 1.13, 25.02], [0.39, 6.6, 24.67], [2.68, 7.53, 24.31], [2.13, 6.57, 22.85], [6.17, 1.39, 22.48], [0.54, 6.87, 22.13], [7.9, 1.34, 20.66], [2.27, 6.82, 20.3], [6.32, 1.63, 19.93], [5.76, 0.67, 18.45], [-0.74, 1.55, 18.1], [2.42, 7.04, 17.74], [4.19, 1.0, 29.25], [3.8, 3.38, 29.01], [2.57, 1.25, 28.75], [2.0, 0.27, 27.2], [4.28, 1.17, 26.82], [3.93, 3.6, 26.5], [3.38, 2.66, 25.02], [2.15, 0.51, 24.67], [4.44, 1.44, 24.31], [3.89, 0.48, 22.85], [3.53, 2.91, 22.48], [2.3, 0.77, 22.13], [5.27, 2.86, 20.66], [4.03, 0.73, 20.28], [3.68, 3.16, 19.94], [3.13, 2.22, 18.44], [5.4, 3.09, 18.15], [4.18, 1.0, 17.71], [-1.08, 4.05, 29.25], [-1.47, 6.42, 29.01], [6.09, 4.29, 28.75], [5.52, 3.31, 27.2], [-0.99, 4.22, 26.82], [-1.35, 6.64, 26.5], [-1.89, 5.7, 25.02], [5.66, 3.56, 24.67], [-0.84, 4.48, 24.31], [-1.39, 3.53, 22.85], [-1.74, 5.95, 22.49], [5.82, 3.82, 22.13], [-0.01, 5.91, 20.66], [-1.24, 3.77, 20.3], [-1.59, 6.21, 19.95], [-2.16, 5.23, 18.5], [0.1, 6.14, 18.1], [-1.13, 4.01, 17.75], [1.55, 2.52, 29.25], [1.16, 4.9, 29.01], [-0.06, 2.77, 28.75], [-0.63, 1.79, 27.2], [1.65, 2.69, 26.82], [1.29, 5.12, 26.5], [0.75, 4.18, 25.02], [-0.49, 2.04, 24.67], [1.8, 2.96, 24.31], [1.25, 2.0, 22.85], [0.89, 4.43, 22.48], [-0.34, 2.3, 22.13], [2.62, 4.39, 20.66], [1.39, 2.26, 20.28], [1.03, 4.68, 19.93], [0.47, 3.71, 18.45], [2.75, 4.62, 18.14], [1.54, 2.51, 17.7]], "largest_force_eV_per_A": 0.064}, "notes_on_the_results": {"warnings": ["The joined cell has rearranged, moving an atom of Ti in Ti by 1.5 Å, and another search could end elsewhere."]}, "run_times": ["structure search with the learned potential PET-MAD and D3 (135 atoms): 219 s on 16 vCPUs (Intel Xeon).", "r²SCAN+rVV10 relaxation of a slab in our DFT code, 3 runs (45 to 135 atoms): 47 to 216 s each on 16 vCPUs (Intel Xeon).", "r²SCAN+rVV10 single point of a slab in our DFT code, 3 runs (45 to 135 atoms): 66 to 178 s each on 16 vCPUs (Intel Xeon)."]}